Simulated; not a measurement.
{"formula": "TlTaS4", "space_group": "C2/c", "property": "electric field gradients and quadrupole couplings", "method": {"name": "r²SCAN+rVV10", "program": "dft", "known_error": "In our tests on 74 crystals, 83 quadrupole couplings of various elements lay typically 10% from the measured ones, and within 25% four times in five, though small ones can be far off."}, "notes": ["The gradients are for atoms at rest. Vzz is the tensor's principal value of largest size. A coupling is the size of eQVzz/h, for the isotope's tabulated quadrupole moment Q (Stone, IAEA, INDC(NDS)-0833, 2021). A site's number counts its element's sites in the structure's order.", "Spin–orbit coupling is left out, which can move the gradients at and beside Tl and Ta. In our tests it moved some heavy elements' by next to nothing, and Bi's in Bi₂Se₃ by over half.", "We haven't compared a gradient at Tl with measurement, so the known error doesn't cover it.", "The remaining notes are on the crystal's structure and ground state.", "The gap in r²SCAN+rVV10 is typically 20 to 30% too narrow, by our tests."], "values": {"sites": {"Tl": {"Vzz_1e21_V_per_m2": -8.86, "asymmetry": 0.01}, "Ta": {"Vzz_1e21_V_per_m2": -21.9, "asymmetry": 0.79, "isotope": "181Ta", "quadrupole_coupling_size_MHz": 1682, "highest_NQR_line_MHz": 336}, "S1": {"Vzz_1e21_V_per_m2": 22.6, "asymmetry": 0.34, "Vzz_axis": "towards a neighbouring S", "isotope": "33S", "quadrupole_coupling_size_MHz": 37.8, "highest_NQR_line_MHz": 19.3}, "S2": {"Vzz_1e21_V_per_m2": -2.51, "asymmetry": 0.64, "Vzz_axis": "at 77° to its shortest bond (to Ta)", "isotope": "33S", "quadrupole_coupling_size_MHz": 4.21, "highest_NQR_line_MHz": 2.25}}}, "structure": {"cell": {"a": 7.819, "b": 11.897, "c": 6.526, "beta": 92.32}, "sites": [["Tl", "4e", 0, 0.1353, 0.25], ["Ta", "4e", 0, 0.5605, 0.25], ["S", "8f", 0.1091, 0.2568, 0.665], ["S", "8f", 0.2056, 0.474, 0.03]], "relaxed_in": "r²SCAN+rVV10", "starting_structure": "a calculated one from the Alexandria database"}, "ground_state": {"method": "r²SCAN+rVV10", "program": "dft", "energy_above_hull_meV_per_atom": 66, "magnetic_order": "none"}, "notes_on_the_results": {"notes": ["By Löwdin's projections, S1's p orbital along the axis of Vzz holds 1.05 electrons, and the two across it 1.62 each on average; S2's p orbital along the axis of Vzz holds 1.61 electrons, and the two across it 1.49 each on average. These counts move charge from anions to cations, so they compare only between sites with like neighbours, and to about 0.03 electron. In our tests such counts followed large changes of a gradient, but not always those of about 10%."]}, "run_times": {"this_property": ["r²SCAN+rVV10 single point with electric field gradients (12 atoms, 144 k-points): 9 s on 16 vCPUs (Intel Xeon).", "r²SCAN+rVV10 single point (12 atoms, 144 k-points): 11 s on 16 vCPUs (Intel Xeon).", "Together these used 5.3 vCPU-minutes."]}}